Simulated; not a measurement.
{"material": "Nb₄N₅ on AlGaN₂(000-1)", "family": "contacts to nitride semiconductors", "design": {"semiconductor": "AlGaN2", "face": "(000-1)", "contact": "Nb4N5"}, "name": "Nb₄N₅ on AlGaN₂(000-1)", "semiconductor": "AlGaN2", "semiconductor_face": "(000-1)", "contact": "Nb4N5", "contact_structure": "relaxed from COD 1539323", "contact_space_group": "I4/m", "spin": "none, so any magnetic order is left out", "terminating_element": null, "segregated_element": null, "method": "Periodic cells of alternating semiconductor and contact, each with two interfaces and its own orientation of the contact, which takes the strain. The learned potential PET-MAD chose each cell's endings and arrangement. Our DFT code then relaxed all but the semiconductor's middle in r²SCAN (PAW, 480 eV). A barrier joins r²SCAN's Fermi level to the bulk's HSE06 band edges through the electrostatic potential in that middle, with spin–orbit coupling in the valence edge. It is the named face's, and the interface energy is the mean of that face's and the opposite one's. The interface energy is against the bulk semiconductor and the strained contact, whose strain energy is the learned potential's, at the chemical potentials given, which are in the middle of any range that is left free, and against the pure element for any added atoms. That with no reservoir has each cell at the potentials that favour it least, of those that the two crystals allow with the difference between the two mixed elements held as given. A relaxation has settled once its forces are under 0.12 eV/Å and the next step promises under 0.03 eV, or once they are under 0.35 eV/Å and two steps have gained under 0.03 eV.", "check_against_measurements": {"summary": "This method failed its comparison with measurements on such contacts. Against published electron barriers of 13 contacts on GaN and AlN, it was 1.16 eV off (root mean square), though studies of n-type and p-type layers differ by more than that among themselves. Within one study, the difference between two contacts was 1.00 eV off, which is worse than the 0.42 eV of predicting none. AlGaN₂, BN, most compounds and interface energies are unchecked. That comparison came before the search was made to favour stoichiometric faces, and a rerun of most of its cases was still worse than predicting none. The calculated gaps of GaN and AlN are 3.15 and 5.61 eV, against a measured 3.43 (Liu et al., MRS Proceedings) and 6.02 (Physical Review B 82, 075208, 2010). So these values are this method's, and aren't known to be a real contact's.", "properties": {}}, "notes": ["across this face the ordered alloy is a stack of pure planes, and each face is tried with only three of its four endings, so which parent compound's layer the contact meets, and a surplus of up to a plane, needn't be a preference", "on this polar face the barrier is rough, as the potential's slope in the semiconductor's middle is followed in a straight line to the face", "every interface is clean and at 0 K; the search lets the outer 3 to 4 Å of each crystal mix, which for a reactive metal can take up most or all of the contact, as that may be only 11 Å thick", "the search is short and can miss the lowest arrangement, and the barriers have no image lowering or band bending", "the k-mesh is shifted to leave out the zone's centre, so states at a band's very edge aren't sampled; a negative barrier means that the Fermi level lies in the band, and its size is rough", "VASP supplied the band edges' small steps from the k-mesh to the true extrema, and the spin–orbit shift", "the two mixed elements' chemical potentials differ as the energies of formation of AlN and GaN do, or as nearly as the contact allows", "AlGaN₂ is an ordered crystal, which stands for the alloy with equal parts", "the search could add or remove outer atoms, so the element that meets the contact needn't be the one that usually ends this face"], "electron_barrier_eV": 2.05, "hole_barrier_eV": 2.13, "hse06_band_gap_eV": 4.18, "interface_energy_J_per_m2": 0.99, "interface_energy_with_no_reservoir_J_per_m2": 1.08, "values_are": "means over the cells", "cells_without_a_result": 0, "barrier_standard_error_eV": 0.19, "barrier_standard_error_is": "from these cells' scatter", "chemical_potentials_against_the_elements_eV": {"Al": -2.6, "Ga": -0.65, "N": -0.65, "Nb": -1.97}, "cells": [{"contact_face": "(211)", "contact_strains_percent": [3.4, 2.2], "area_angstrom2": 42.8, "formula": "Al25Ga20N70Nb19", "electron_barrier_eV": 2.24, "hole_barrier_eV": 1.94, "interface_energy_J_per_m2": 0.92, "rough_electron_barrier_at_the_opposite_face_eV": 1.87, "k_mesh": [6, 4, 1], "largest_force_eV_per_angstrom": 0.154, "relaxation_settled": true, "thickest_mixed_layer_angstrom": 0.0, "contact_atoms": 44, "contact_atoms_over_3.6_angstrom_from_the_semiconductors": 27, "structure_from_the_learned_potential": {"lattice_angstrom": [[4.718, 2.724, 0.0], [-6.291, 5.448, 0.0], [-0.033, 2.058, 35.124]], "species": ["N", "N", "N", "N", "N", "Nb", "Nb", "Nb", "Nb", "Nb", "N", "N", "N", "N", "N", "Al", "Al", "Al", "Al", "Al", "N", "N", "N", "N", "N", "Ga", "Ga", "Ga", "Ga", "Ga", "N", "N", "N", "N", "N", "Al", "Al", "Al", "Al", "Al", "N", "N", "N", "N", "N", "Ga", "Ga", "Ga", "Ga", "Ga", "N", "N", "N", "N", "N", "Al", "Al", "Al", "Al", "Al", "N", "N", "N", "N", "N", "Ga", "Ga", "Ga", "Ga", "Ga", "N", "N", "N", "N", "N", "Al", "Al", "Al", "Al", "Al", "N", "N", "N", "N", "N", "Ga", "Ga", "Ga", "Ga", "Ga", "N", "N", "N", "N", "N", "Al", "Al", "Al", "Al", "Al", "N", "N", "N", "N", "N", "Nb", "Nb", "N", "N", "N", "N", "N", "Nb", "Nb", "Nb", "Nb", "N", "N", "N", "N", "N", "Nb", "Nb", "Nb", "Nb", "N", "N", "N", "N", "N", "Nb", "Nb", "Nb", "Nb"], "cartesian_positions_angstrom": [[3.188, 3.663, -14.675], [-1.614, 6.334, -14.687], [-3.125, 3.679, -14.71], [0.044, 3.573, -14.697], [1.503, 0.944, -14.65], [-3.108, 7.201, -13.499], [-1.607, 4.566, -13.488], [-4.666, 4.53, -13.509], [0.03, 1.812, -13.287], [1.509, 4.59, -13.44], [-0.006, 0.011, -12.367], [-1.578, 2.722, -12.375], [1.581, 2.698, -12.368], [0.01, 5.441, -12.353], [-3.133, 5.47, -12.338], [-6.287, 5.439, -10.455], [-1.578, 2.728, -10.46], [-0.002, 5.449, -10.454], [1.581, 2.722, -10.456], [-3.145, 5.448, -10.455], [0.001, 3.627, -9.91], [3.149, 3.632, -9.91], [-3.146, 3.631, -9.902], [-4.719, 6.354, -9.902], [-1.573, 6.354, -9.898], [0.001, 3.63, -7.934], [3.146, 3.632, -7.933], [-3.145, 3.631, -7.93], [1.573, 0.907, -7.931], [-1.573, 6.355, -7.927], [1.573, 2.724, -7.281], [-1.572, 2.723, -7.28], [0.0, 5.446, -7.279], [-3.146, 5.447, -7.278], [-0.001, 0.0, -7.279], [-3.145, 5.447, -5.378], [-1.572, 2.723, -5.379], [0.001, 5.447, -5.378], [0.001, -0.0, -5.378], [1.574, 2.724, -5.379], [-4.718, 6.355, -4.812], [-3.145, 3.63, -4.812], [-1.572, 6.355, -4.812], [3.145, 3.631, -4.812], [0.0, 3.63, -4.812], [-4.718, 6.356, -2.846], [-3.145, 3.632, -2.846], [-1.573, 6.356, -2.846], [3.145, 3.632, -2.846], [0.0, 3.632, -2.846], [-3.145, 5.448, -2.178], [-1.573, 2.724, -2.178], [0.0, 5.448, -2.178], [0.0, 0.0, -2.178], [1.573, 2.724, -2.178], [-3.145, 5.448, -0.286], [-1.573, 2.724, -0.286], [0.0, 5.448, -0.286], [0.0, 0.0, -0.286], [1.573, 2.724, -0.286], [-4.718, 6.356, 0.286], [-3.145, 3.632, 0.286], [-1.573, 6.356, 0.286], [3.145, 3.632, 0.286], [0.0, 3.632, 0.286], [-4.718, 6.356, 2.252], [-3.145, 3.632, 2.252], [-1.573, 6.356, 2.252], [3.145, 3.632, 2.252], [0.0, 3.632, 2.252], [-3.145, 5.448, 2.919], [-1.573, 2.724, 2.919], [0.0, 5.448, 2.919], [0.0, 0.0, 2.919], [1.573, 2.724, 2.919], [-3.144, 5.448, 4.806], [-1.571, 2.726, 4.809], [0.003, 5.45, 4.817], [-0.001, 0.003, 4.815], [1.576, 2.719, 4.812], [-4.714, 6.348, 5.398], [-3.139, 3.637, 5.389], [-1.579, 6.358, 5.384], [3.139, 3.637, 5.39], [0.005, 3.627, 5.383], [-1.591, 6.365, 7.339], [0.02, 3.62, 7.336], [3.121, 3.646, 7.349], [-3.127, 3.652, 7.347], [-4.709, 6.328, 7.364], [0.001, 5.459, 7.943], [4.684, 2.738, 7.997], [1.577, 2.688, 8.022], [-1.559, 2.745, 8.024], [-3.126, 5.444, 8.072], [-0.01, 5.447, 9.792], [4.6, 2.791, 9.867], [-1.48, 2.818, 9.91], [1.55, 2.6, 9.916], [-3.1, 5.442, 9.998], [0.111, 3.694, 10.468], [3.021, 3.716, 10.501], [-4.763, 6.198, 10.514], [-1.512, 6.426, 10.498], [-3.176, 3.576, 10.545], [1.667, 4.545, 11.984], [-5.054, 4.558, 12.113], [0.125, 5.489, 13.072], [-3.536, 5.333, 13.177], [-1.664, 2.784, 13.152], [1.567, 2.914, 13.2], [0.018, 0.134, 13.181], [1.652, 1.183, 14.228], [3.298, 3.692, 14.281], [-0.213, 3.784, 14.334], [-3.123, 3.778, 14.386], [1.491, 4.637, 15.502], [0.053, 1.945, 15.512], [-1.612, 4.695, 15.552], [3.091, 1.954, 15.554], [-4.686, 4.731, 15.68], [-0.077, 5.555, 16.716], [-3.033, 5.567, 16.767], [-0.128, 0.167, 16.785], [1.541, 2.968, 16.827], [1.518, 1.076, 17.936], [-1.54, 6.594, 18.011], [3.134, 3.814, 17.965], [-3.227, 3.836, 18.029], [-0.012, 3.848, 18.048], [-0.028, 1.974, 19.192], [1.704, 4.69, 19.124], [-1.643, 4.807, 19.184], [-4.746, 4.836, 19.31]]}, "structure_relaxed_in_r2scan": {"lattice_angstrom": [[4.718, 2.724, 0.0], [-6.291, 5.448, 0.0], [-0.004, 1.999, 35.156]], "species": ["N", "N", "N", "N", "N", "Nb", "Nb", "Nb", "Nb", "Nb", "N", "N", "N", "N", "N", "Al", "Al", "Al", "Al", "Al", "N", "N", "N", "N", "N", "Ga", "Ga", "Ga", "Ga", "Ga", "N", "N", "N", "N", "N", "Al", "Al", "Al", "Al", "Al", "N", "N", "N", "N", "N", "Ga", "Ga", "Ga", "Ga", "Ga", "N", "N", "N", "N", "N", "Al", "Al", "Al", "Al", "Al", "N", "N", "N", "N", "N", "Ga", "Ga", "Ga", "Ga", "Ga", "N", "N", "N", "N", "N", "Al", "Al", "Al", "Al", "Al", "N", "N", "N", "N", "N", "Ga", "Ga", "Ga", "Ga", "Ga", "N", "N", "N", "N", "N", "Al", "Al", "Al", "Al", "Al", "N", "N", "N", "N", "N", "Nb", "Nb", "N", "N", "N", "N", "N", "Nb", "Nb", "Nb", "Nb", "N", "N", "N", "N", "N", "Nb", "Nb", "Nb", "Nb", "N", "N", "N", "N", "N", "Nb", "Nb", "Nb", "Nb"], "cartesian_positions_angstrom": [[3.189, 3.684, -14.703], [-1.605, 6.36, -14.661], [-3.133, 3.835, -14.79], [0.022, 3.547, -14.694], [1.483, 0.922, -14.655], [-3.102, 7.233, -13.58], [-1.688, 4.543, -13.491], [-4.606, 4.503, -13.49], [0.026, 1.872, -13.229], [1.515, 4.656, -13.549], [-0.025, 0.037, -12.373], [-1.561, 2.732, -12.348], [1.559, 2.687, -12.359], [-0.018, 5.475, -12.358], [-3.12, 5.448, -12.319], [-6.289, 5.441, -10.478], [-1.578, 2.728, -10.449], [-0.007, 5.45, -10.482], [1.58, 2.724, -10.461], [-3.145, 5.452, -10.451], [0.003, 3.633, -9.902], [3.148, 3.632, -9.902], [-3.149, 3.631, -9.896], [-4.722, 6.357, -9.897], [-1.573, 6.36, -9.894], [0.001, 3.635, -7.938], [3.146, 3.631, -7.935], [-3.148, 3.632, -7.934], [1.57, 0.909, -7.935], [-1.572, 6.359, -7.934], [1.572, 2.726, -7.276], [-1.572, 2.725, -7.278], [-0.001, 5.448, -7.272], [-3.146, 5.449, -7.276], [-0.001, 0.002, -7.272], [-3.146, 5.449, -5.381], [-1.573, 2.725, -5.381], [-0.0, 5.448, -5.379], [-0.001, 0.001, -5.378], [1.572, 2.725, -5.381], [-4.718, 6.357, -4.808], [-3.146, 3.633, -4.809], [-1.573, 6.357, -4.808], [3.145, 3.633, -4.808], [-0.0, 3.632, -4.808], [-4.718, 6.356, -2.846], [-3.145, 3.632, -2.846], [-1.573, 6.356, -2.846], [3.145, 3.632, -2.846], [0.0, 3.632, -2.846], [-3.145, 5.448, -2.178], [-1.573, 2.724, -2.178], [0.0, 5.448, -2.178], [0.0, 0.0, -2.178], [1.573, 2.724, -2.178], [-3.145, 5.448, -0.286], [-1.573, 2.724, -0.286], [0.0, 5.448, -0.286], [0.0, 0.0, -0.286], [1.573, 2.724, -0.286], [-4.718, 6.356, 0.286], [-3.145, 3.632, 0.286], [-1.573, 6.356, 0.286], [3.145, 3.632, 0.286], [0.0, 3.632, 0.286], [-4.718, 6.356, 2.252], [-3.145, 3.632, 2.252], [-1.573, 6.356, 2.252], [3.145, 3.632, 2.252], [0.0, 3.632, 2.252], [-3.145, 5.448, 2.919], [-1.573, 2.724, 2.919], [0.0, 5.448, 2.919], [0.0, 0.0, 2.919], [1.573, 2.724, 2.919], [-3.146, 5.448, 4.808], [-1.572, 2.727, 4.81], [0.001, 5.449, 4.82], [-0.003, 0.003, 4.817], [1.575, 2.717, 4.815], [-4.715, 6.346, 5.396], [-3.14, 3.638, 5.385], [-1.58, 6.359, 5.38], [3.139, 3.639, 5.385], [0.005, 3.626, 5.38], [-1.595, 6.365, 7.34], [0.019, 3.62, 7.34], [3.119, 3.646, 7.348], [-3.127, 3.654, 7.348], [-4.707, 6.324, 7.37], [0.001, 5.461, 7.931], [4.681, 2.738, 7.99], [1.578, 2.687, 8.009], [-1.562, 2.742, 8.019], [-3.122, 5.442, 8.072], [-0.001, 5.446, 9.788], [4.616, 2.788, 9.87], [-1.478, 2.828, 9.912], [1.541, 2.601, 9.914], [-3.112, 5.444, 10.019], [0.105, 3.694, 10.435], [3.018, 3.713, 10.508], [-4.769, 6.212, 10.498], [-1.505, 6.427, 10.502], [-3.178, 3.574, 10.535], [1.722, 4.539, 11.988], [-5.093, 4.5, 12.168], [0.12, 5.458, 13.101], [-3.551, 5.335, 13.123], [-1.649, 2.825, 13.088], [1.554, 2.911, 13.19], [0.01, 0.116, 13.206], [1.719, 1.198, 14.176], [3.297, 3.724, 14.253], [-0.296, 3.745, 14.3], [-3.165, 3.737, 14.465], [1.54, 4.592, 15.497], [0.096, 1.92, 15.463], [-1.599, 4.674, 15.588], [3.106, 1.918, 15.537], [-4.709, 4.723, 15.646], [0.025, 5.532, 16.749], [-3.035, 5.549, 16.802], [-0.054, 0.011, 16.772], [1.613, 2.992, 16.837], [1.521, 1.048, 17.904], [-1.479, 6.543, 18.009], [3.196, 3.749, 17.964], [-3.247, 3.757, 18.056], [-0.01, 3.797, 18.046], [0.007, 1.944, 19.184], [1.72, 4.551, 19.156], [-1.731, 4.77, 19.201], [-4.698, 4.812, 19.369]]}}, {"contact_face": "(211)", "contact_strains_percent": [3.4, 2.2], "area_angstrom2": 42.8, "formula": "Al25Ga24N75Nb21", "electron_barrier_eV": 1.86, "hole_barrier_eV": 2.33, "interface_energy_J_per_m2": 1.05, "rough_electron_barrier_at_the_opposite_face_eV": 1.75, "k_mesh": [6, 4, 1], "largest_force_eV_per_angstrom": 0.185, "relaxation_settled": true, "thickest_mixed_layer_angstrom": 0.0, "contact_atoms": 51, "contact_atoms_over_3.6_angstrom_from_the_semiconductors": 28, "structure_from_the_learned_potential": {"lattice_angstrom": [[4.718, 2.724, 0.0], [-6.291, 5.448, 0.0], [-1.544, -1.18, 37.825]], "species": ["N", "N", "N", "N", "N", "Nb", "Nb", "Nb", "Nb", "Nb", "N", "N", "N", "N", "N", "Al", "Al", "Al", "Al", "Al", "N", "N", "N", "N", "N", "Ga", "Ga", "Ga", "Ga", "Ga", "N", "N", "N", "N", "N", "Al", "Al", "Al", "Al", "Al", "N", "N", "N", "N", "N", "Ga", "Ga", "Ga", "Ga", "Ga", "N", "N", "N", "N", "N", "Al", "Al", "Al", "Al", "Al", "N", "N", "N", "N", "N", "Ga", "Ga", "Ga", "Ga", "Ga", "N", "N", "N", "N", "N", "Al", "Al", "Al", "Al", "Al", "N", "N", "N", "N", "N", "Ga", "Ga", "Ga", "Ga", "Ga", "N", "N", "N", "N", "N", "Al", "Al", "Al", "Al", "Al", "N", "N", "N", "N", "N", "Ga", "Ga", "Ga", "Ga", "N", "N", "N", "N", "N", "Nb", "Nb", "Nb", "Nb", "N", "N", "N", "N", "N", "Nb", "Nb", "Nb", "Nb", "N", "N", "N", "N", "N", "Nb", "Nb", "Nb", "Nb", "N", "N", "N", "N", "N", "Nb", "Nb", "Nb", "Nb"], "cartesian_positions_angstrom": [[-1.622, 4.515, -14.661], [3.191, 1.825, -14.688], [0.003, 1.738, -14.716], [1.553, 4.619, -14.698], [-4.635, 4.502, -14.634], [-4.768, 6.384, -13.503], [3.171, 3.598, -13.489], [-1.603, 6.411, -13.491], [-3.17, 3.621, -13.255], [0.049, 3.584, -13.484], [-1.56, 2.711, -12.372], [-3.136, 5.439, -12.367], [-0.011, 5.473, -12.361], [1.576, 2.724, -12.359], [-1.586, 8.145, -12.345], [-3.147, 5.455, -10.455], [-1.562, 2.714, -10.46], [-0.009, 5.444, -10.452], [-1.572, 8.169, -10.462], [1.578, 2.722, -10.464], [0.002, 3.629, -9.907], [-3.143, 3.628, -9.912], [1.572, 0.907, -9.903], [3.148, 3.629, -9.9], [-1.575, 6.353, -9.898], [-3.144, 3.63, -7.932], [0.001, 3.63, -7.93], [1.572, 0.907, -7.93], [-1.573, 6.355, -7.927], [3.146, 3.63, -7.929], [-1.572, 2.723, -7.281], [0.001, 5.447, -7.281], [1.572, 2.723, -7.279], [-0.0, -0.001, -7.278], [-3.146, 5.446, -7.28], [-3.145, 5.447, -5.378], [-1.572, 2.723, -5.378], [0.002, 5.447, -5.378], [0.001, -0.001, -5.377], [1.574, 2.724, -5.377], [-4.718, 6.355, -4.813], [-3.145, 3.631, -4.813], [-1.572, 6.354, -4.814], [3.146, 3.631, -4.813], [-0.0, 3.63, -4.814], [-4.718, 6.356, -2.846], [-3.145, 3.632, -2.846], [-1.573, 6.356, -2.846], [3.145, 3.632, -2.846], [0.0, 3.632, -2.846], [-3.145, 5.448, -2.178], [-1.573, 2.724, -2.178], [0.0, 5.448, -2.178], [0.0, 0.0, -2.178], [1.573, 2.724, -2.178], [-3.145, 5.448, -0.286], [-1.573, 2.724, -0.286], [0.0, 5.448, -0.286], [0.0, 0.0, -0.286], [1.573, 2.724, -0.286], [-4.718, 6.356, 0.286], [-3.145, 3.632, 0.286], [-1.573, 6.356, 0.286], [3.145, 3.632, 0.286], [0.0, 3.632, 0.286], [-4.718, 6.356, 2.252], [-3.145, 3.632, 2.252], [-1.573, 6.356, 2.252], [3.145, 3.632, 2.252], [0.0, 3.632, 2.252], [-3.145, 5.448, 2.919], [-1.573, 2.724, 2.919], [0.0, 5.448, 2.919], [0.0, 0.0, 2.919], [1.573, 2.724, 2.919], [-3.146, 5.45, 4.812], [-1.573, 2.724, 4.807], [0.0, 5.449, 4.807], [0.006, 0.002, 4.814], [1.574, 2.72, 4.815], [-4.715, 6.353, 5.401], [-3.146, 3.63, 5.39], [-1.57, 6.354, 5.388], [3.147, 3.635, 5.381], [-0.004, 3.634, 5.387], [3.146, 3.631, 7.332], [-1.576, 6.354, 7.343], [-0.0, 3.639, 7.338], [-3.143, 3.64, 7.341], [-4.714, 6.348, 7.38], [1.568, 2.742, 7.989], [-1.592, 8.161, 8.011], [-1.575, 2.726, 8.024], [-3.123, 5.436, 8.033], [0.005, 5.454, 8.036], [1.571, 2.65, 9.867], [-1.59, 2.725, 9.889], [-6.231, 5.477, 9.901], [0.005, 5.458, 9.904], [-3.186, 5.496, 9.936], [1.57, 0.914, 10.395], [3.123, 3.628, 10.466], [-0.001, 3.618, 10.47], [-3.144, 3.642, 10.549], [-1.549, 6.368, 10.531], [3.09, 3.549, 12.327], [0.016, 3.539, 12.341], [-3.201, 3.721, 12.458], [-1.459, 6.424, 12.428], [0.054, 5.328, 13.215], [-1.565, 2.67, 13.229], [1.55, 2.758, 13.346], [4.501, 2.678, 13.322], [-2.888, 5.41, 13.339], [0.168, 1.532, 14.588], [-3.271, 7.044, 14.613], [-1.545, 4.546, 14.778], [1.55, 4.443, 14.791], [0.066, 3.438, 15.807], [3.151, 3.526, 15.75], [-4.734, 6.151, 15.789], [-1.564, 6.276, 15.828], [-3.129, 3.579, 15.796], [-1.586, 8.08, 16.941], [-3.236, 5.342, 16.988], [0.152, 5.279, 17.068], [-1.503, 2.604, 17.015], [-1.524, 4.444, 18.206], [1.612, 4.372, 18.27], [-4.792, 4.406, 18.251], [-3.063, 7.1, 18.27], [-0.026, 1.608, 18.32], [0.002, 3.479, 19.43], [2.99, 3.486, 19.424], [-4.556, 6.133, 19.501], [-1.568, 6.119, 19.571], [-1.501, 7.988, 20.633], [-3.13, 5.24, 20.683], [1.516, 2.492, 20.678], [-1.494, 2.491, 20.716], [0.034, 5.194, 20.744], [-4.685, 4.331, 21.891], [-1.677, 4.364, 21.845], [1.701, 4.268, 21.917], [0.031, 1.507, 22.005]]}, "structure_relaxed_in_r2scan": {"lattice_angstrom": [[4.718, 2.724, 0.0], [-6.291, 5.448, 0.0], [-1.608, -1.082, 37.911]], "species": ["N", "N", "N", "N", "N", "Nb", "Nb", "Nb", "Nb", "Nb", "N", "N", "N", "N", "N", "Al", "Al", "Al", "Al", "Al", "N", "N", "N", "N", "N", "Ga", "Ga", "Ga", "Ga", "Ga", "N", "N", "N", "N", "N", "Al", "Al", "Al", "Al", "Al", "N", "N", "N", "N", "N", "Ga", "Ga", "Ga", "Ga", "Ga", "N", "N", "N", "N", "N", "Al", "Al", "Al", "Al", "Al", "N", "N", "N", "N", "N", "Ga", "Ga", "Ga", "Ga", "Ga", "N", "N", "N", "N", "N", "Al", "Al", "Al", "Al", "Al", "N", "N", "N", "N", "N", "Ga", "Ga", "Ga", "Ga", "Ga", "N", "N", "N", "N", "N", "Al", "Al", "Al", "Al", "Al", "N", "N", "N", "N", "N", "Ga", "Ga", "Ga", "Ga", "N", "N", "N", "N", "N", "Nb", "Nb", "Nb", "Nb", "N", "N", "N", "N", "N", "Nb", "Nb", "Nb", "Nb", "N", "N", "N", "N", "N", "Nb", "Nb", "Nb", "Nb", "N", "N", "N", "N", "N", "Nb", "Nb", "Nb", "Nb"], "cartesian_positions_angstrom": [[-1.623, 4.513, -14.7], [3.144, 1.747, -14.685], [-0.002, 1.606, -14.804], [1.515, 4.661, -14.683], [-4.66, 4.503, -14.627], [-4.86, 6.419, -13.466], [3.213, 3.642, -13.538], [-1.686, 6.4, -13.556], [-3.225, 3.523, -13.212], [0.025, 3.498, -13.547], [-1.576, 2.718, -12.349], [-3.136, 5.419, -12.387], [-0.024, 5.458, -12.345], [1.584, 2.694, -12.353], [-1.604, 8.146, -12.337], [-3.152, 5.452, -10.489], [-1.566, 2.717, -10.459], [-0.022, 5.441, -10.454], [-1.578, 8.167, -10.465], [1.58, 2.725, -10.48], [0.002, 3.628, -9.898], [-3.153, 3.629, -9.91], [1.572, 0.906, -9.903], [3.146, 3.632, -9.89], [-1.585, 6.352, -9.893], [-3.148, 3.633, -7.939], [0.0, 3.628, -7.933], [1.571, 0.906, -7.94], [-1.58, 6.354, -7.932], [3.143, 3.63, -7.932], [-1.576, 2.724, -7.276], [-0.002, 5.447, -7.277], [1.571, 2.72, -7.273], [-0.001, -0.002, -7.274], [-3.15, 5.445, -7.272], [-3.148, 5.447, -5.379], [-1.575, 2.724, -5.38], [-0.001, 5.447, -5.381], [-0.001, -0.001, -5.38], [1.571, 2.722, -5.38], [-4.72, 6.355, -4.806], [-3.147, 3.631, -4.807], [-1.574, 6.354, -4.808], [3.144, 3.632, -4.808], [-0.002, 3.631, -4.808], [-4.718, 6.356, -2.846], [-3.145, 3.632, -2.846], [-1.573, 6.356, -2.846], [3.145, 3.632, -2.846], [0.0, 3.632, -2.846], [-3.145, 5.448, -2.178], [-1.573, 2.724, -2.178], [0.0, 5.448, -2.178], [0.0, 0.0, -2.178], [1.573, 2.724, -2.178], [-3.145, 5.448, -0.286], [-1.573, 2.724, -0.286], [0.0, 5.448, -0.286], [0.0, 0.0, -0.286], [1.573, 2.724, -0.286], [-4.718, 6.356, 0.286], [-3.145, 3.632, 0.286], [-1.573, 6.356, 0.286], [3.145, 3.632, 0.286], [0.0, 3.632, 0.286], [-4.718, 6.356, 2.252], [-3.145, 3.632, 2.252], [-1.573, 6.356, 2.252], [3.145, 3.632, 2.252], [0.0, 3.632, 2.252], [-3.145, 5.448, 2.919], [-1.573, 2.724, 2.919], [0.0, 5.448, 2.919], [0.0, 0.0, 2.919], [1.573, 2.724, 2.919], [-3.149, 5.45, 4.814], [-1.577, 2.725, 4.808], [-0.006, 5.45, 4.808], [0.005, 0.005, 4.815], [1.57, 2.722, 4.817], [-4.715, 6.356, 5.4], [-3.151, 3.632, 5.384], [-1.575, 6.358, 5.384], [3.145, 3.635, 5.376], [-0.007, 3.635, 5.382], [3.14, 3.632, 7.332], [-1.581, 6.358, 7.342], [-0.008, 3.641, 7.337], [-3.149, 3.642, 7.341], [-4.717, 6.351, 7.384], [1.563, 2.746, 7.98], [-1.595, 8.165, 8.001], [-1.582, 2.727, 8.009], [-3.125, 5.438, 8.028], [-0.002, 5.456, 8.021], [1.565, 2.658, 9.871], [-1.599, 2.723, 9.882], [-6.246, 5.48, 9.906], [-0.004, 5.462, 9.898], [-3.189, 5.5, 9.946], [1.561, 0.918, 10.383], [3.118, 3.63, 10.465], [-0.012, 3.622, 10.447], [-3.153, 3.643, 10.52], [-1.552, 6.375, 10.533], [3.086, 3.57, 12.353], [-0.027, 3.567, 12.337], [-3.194, 3.697, 12.449], [-1.436, 6.466, 12.451], [0.062, 5.325, 13.217], [-1.589, 2.678, 13.2], [1.514, 2.771, 13.329], [4.483, 2.706, 13.357], [-2.884, 5.412, 13.304], [0.224, 1.627, 14.607], [-3.268, 7.082, 14.65], [-1.699, 4.621, 14.8], [1.481, 4.395, 14.85], [-0.116, 3.446, 15.765], [3.142, 3.577, 15.74], [-4.797, 6.205, 15.848], [-1.566, 6.305, 15.876], [-3.146, 3.588, 15.79], [-1.697, 7.973, 16.998], [-3.283, 5.408, 16.995], [0.14, 5.306, 17.05], [-1.67, 2.574, 17.14], [-1.595, 4.493, 18.222], [1.506, 4.393, 18.339], [-4.874, 4.47, 18.258], [-3.168, 7.165, 18.289], [-0.092, 1.631, 18.378], [-0.147, 3.566, 19.525], [2.936, 3.53, 19.47], [-4.663, 6.303, 19.555], [-1.68, 6.161, 19.637], [-1.575, 8.065, 20.677], [-3.275, 5.334, 20.741], [1.41, 2.574, 20.742], [-1.543, 2.583, 20.806], [-0.012, 5.261, 20.767], [-4.854, 4.305, 21.897], [-1.769, 4.536, 21.871], [1.691, 4.329, 21.994], [-0.046, 1.599, 22.129]]}}], "notes_on_the_results": {"notes": ["the search could add or remove atoms at the chemical potentials given, as if from a reservoir, and the interface energy includes what that gained; had the two crystals been their only source, with pure elements left over or the alloy's proportions shifted, the same cells would give 1.08 J/m², or less if those elements reacted in turn"]}, "run_times": ["structure search with the learned potential PET-MAD, 8 runs (123 to 190 atoms): 386 to 1,009 s each on 16 vCPUs (AMD EPYC, Intel Xeon).", "r²SCAN relaxation in our DFT code, 2 runs (134 to 145 atoms): 280 to 378 s each on 16 vCPUs (AMD EPYC).", "r²SCAN single point in our DFT code (134 atoms): 299 s on 16 vCPUs (AMD EPYC).", "r²SCAN single point in our DFT code (145 atoms): 174 s on 16 vCPUs (AMD EPYC)."]}